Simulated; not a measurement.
{"formula": "SrAg2SnSe2S2", "space_group": "C2", "property": "lattice thermal conductivity", "of": {"temperature_K": 300}, "method": {"name": "the phonons' Boltzmann equation with three-phonon, four-phonon and isotope scattering, and wave-like tunnelling between branches, on forces from r²SCAN+rVV10", "program": "The DFT code, phono3py 4.13 and FourPhonon 1.3, with our own scripts for the force constants", "known_error": "In our test of r²SCAN near 300 K on 7 crystals with such strongly damped phonons, it was typically a factor of 1.4 from the measured value, and mostly too low."}, "notes": ["Se and S are ordered here on sites with like surroundings, over which a real sample may mix them at random. The conductivity is the ordered model's. Scattering by disorder is left out, so the disordered alloy's may be several times lower, above all where it mixes unlike masses.", "The conductivity is a mean over directions, for the perfect lattice as it is at 0 K, whether or not that survives to this temperature.", "The force constants were fitted to the forces in 178 randomly displaced supercells, with Born charges found by perturbation theory with r²SCAN.", "The strongest bonds set the cubic forces' share, which says little of a loosely held atom.", "The carriers' medians are weighted by the heat that each mode carries, and that of the free path needn't be the product of the other two. These medians follow whichever modes still carry the heat, so more scattering can raise them.", "Branches are counted from the lowest at each wavevector.", "The phonons' mesh has 1,386 wavevectors, and a listed mode's share of the heat is that of all its equivalent wavevectors together. The modes nearest Γ also stand for the longer waves that the mesh misses, so their shares, and those of the lowest frequencies, depend on the mesh. The four-phonon rates are sampled at random, so the lifetime and share of a mode that is scattered mostly that way can be far off.", "Tunnelling between branches is in the conductivity, and is left out of the shares of the heat and of the medians.", "Wavevectors q are in the reciprocal axes of the conventional cell.", "The values leave out spin–orbit coupling.", "The remaining notes are on the crystal's structure and ground state.", "r²SCAN+rVV10 puts Cu's and Ag's filled d levels too high, so such a compound's gap is typically 0.6 to 1.1 eV too narrow, and can close."], "caution": "Some of these results are doubtful; see the notes after them.", "structure": {"cell": {"a": 10.641, "b": 7.027, "c": 7.218, "beta": 132.26}, "sites": [["Ag", "4c", 0.1878, 0, 0.6705], ["Sr", "2a", 0, -0.0101, 0], ["Sn", "2b", 0, 0.5036, 0.5], ["Se", "4c", 0.1782, 0.2902, 0.8809], ["S", "4c", 0.1791, 0.6978, 0.485]], "relaxed_in": "r²SCAN+rVV10", "starting_structure": "a calculated one from the Open Quantum Materials Database"}, "values": {"conductivity_W_per_m_K": 0.49, "conductivity_by_axis_W_per_m_K": {"a": 0.45, "b": 0.61, "c": 0.43}, "principal_conductivities_W_per_m_K": [0.42, 0.45, 0.61], "isotopically_pure_conductivity_W_per_m_K": 0.5, "conductivity_in_100_nm_grains_W_per_m_K": 0.45, "conductivity_by_axis_within_one_100_nm_grain_W_per_m_K": {"a": 0.41, "b": 0.56, "c": 0.41}, "frequency_below_which_heat_is_carried_in_100_nm_grains_cm-1": {"50%": 30, "90%": 119}, "percent_of_heat_by_the_lowest_three_branches_in_100_nm_grains": 68, "lattice_thermal_diffusivity_mm2_per_s": 0.31, "isochoric_heat_capacity_MJ_per_m3_K": 1.58, "heat_carriers": {"median_free_path_nm": 6.4, "median_speed_km_per_s": 1.5, "median_lifetime_ps": 4.4, "percent_of_heat_capacity_that_carries_half_the_heat": 0.78}, "frequency_below_which_heat_is_carried_cm-1": {"50%": 27, "90%": 105}, "percent_of_heat_by_frequency_cm-1": {"0 to 20": 33, "20 to 40": 36, "40 to 60": 12, "60 to 80": 6, "80 to 100": 3, "100 to 120": 2, "120 to 140": 1, "140 to 160": 2, "160 to 180": 2, "over 180": 5}, "percent_of_heat_by_branch": {"1": 20, "2": 29, "3": 24, "4": 3, "5": 3, "6": 3, "7 to 24": 18}, "modes_that_carry_the_most_heat": [{"branch": 3, "at": "q = (0, 1/11, 0)", "equivalent_wavevectors": 2, "frequency_cm-1": 18, "speed_km_per_s": 4.2, "lifetime_ps": 18, "percent_of_heat": 4.0}, {"branch": 3, "at": "q = (1/7, 1/11, 0)", "equivalent_wavevectors": 4, "frequency_cm-1": 25, "speed_km_per_s": 3.3, "lifetime_ps": 11, "percent_of_heat": 3.7}, {"branch": 2, "at": "q = (1/7, 0, 0)", "equivalent_wavevectors": 2, "frequency_cm-1": 11, "speed_km_per_s": 1.8, "lifetime_ps": 45, "percent_of_heat": 2.7}, {"branch": 3, "at": "q = (1/7, 1/11, −1/9)", "equivalent_wavevectors": 4, "frequency_cm-1": 24, "speed_km_per_s": 3.6, "lifetime_ps": 5.3, "percent_of_heat": 1.9}, {"branch": 3, "at": "q = (1/7, 0, 0)", "equivalent_wavevectors": 2, "frequency_cm-1": 18, "speed_km_per_s": 2.8, "lifetime_ps": 13, "percent_of_heat": 1.9}, {"branch": 2, "at": "q = (1/7, 1/11, −1/9)", "equivalent_wavevectors": 4, "frequency_cm-1": 12, "speed_km_per_s": 1.7, "lifetime_ps": 22, "percent_of_heat": 1.8}, {"branch": 1, "at": "q = (1/7, 0, 0)", "equivalent_wavevectors": 2, "frequency_cm-1": 9, "speed_km_per_s": 1.6, "lifetime_ps": 35, "percent_of_heat": 1.8}, {"branch": 2, "at": "q = (0, 1/11, 1/9)", "equivalent_wavevectors": 4, "frequency_cm-1": 14, "speed_km_per_s": 1.7, "lifetime_ps": 17, "percent_of_heat": 1.4}], "heat_capacity_weighted_anharmonic_linewidth_percent_of_frequency": 7.8, "cubic_forces_at_classical_thermal_displacements_percent_of_harmonic": 22, "four_phonon_percent_of_heat_carrying_phonons_scattering": 20, "tunnelling_percent_of_conductivity": 35}, "ground_state": {"method": "r²SCAN+rVV10", "program": "dft", "energy_above_hull_meV_per_atom": 25, "magnetic_order": "none"}, "notes_on_the_results": {"notes": ["The direction of the lowest principal value lies 2° from the normal to a and b.", "The conductivity would be 19% higher without four-phonon scattering, and unchanged in the relaxation-time approximation.", "Our own correction for the longest sound waves, which phono3py's mesh samples poorly, gives 8% of the conductivity.", "The grains' walls are taken to scatter every phonon. The conductivity in grains includes 0.17 W/(m K) of tunnelling, which was calculated again with the walls' scattering added to the modes' widths. The values by axis within one grain include tunnelling.", "Tunnelling isn't calculated again for the mean values without four-phonon scattering and with one isotope of each element, but is held at 0.17 W/(m K).", "By the fitted force constants, the lowest optical mode at Γ is 42 cm⁻¹, with 63% of its kinetic energy on Ag, 18% on Se and 11% on Sr; and the lowest mode of the waves that double the cell, at q = (1, 0, 1/2), is 28 cm⁻¹, with 70% of its kinetic energy on Ag, 12% on Se and 12% on Sn. Under 40 cm⁻¹ the fit can be off by tens of cm⁻¹, and can hide a weak instability. A mode can be low because its atoms are heavy, so these shares needn't show which atom is held most loosely.", "At 300 K its phonons are strongly damped. Heat then also shifts their frequencies, which is left out, and can change the value by a third or more.", "A separate calculation of its harmonic spectrum, by frozen waves, found no imaginary mode at its own wavevectors."]}, "run_times": {"this_property": ["Drawing of randomly displaced supercells: 2 s on 4 vCPUs (AMD EPYC).", "r²SCAN+rVV10 single point, 182 runs: from 9 s (24 atoms, 36 k-points) to 72 s (32 atoms, 36 k-points) on 16 vCPUs, summing to 73 min.", "r²SCAN DFPT permittivity and Born charges with their ground state (8 atoms, 108 k-points, further k-points of its own for the field's response): 50 s on 16 vCPUs (AMD EPYC).", "phono3py and FourPhonon, phonon Boltzmann transport with three-phonon scattering and randomly sampled four-phonon processes, after a fit of force constants to given forces (8 atoms, 1,386 three-phonon q-points): 7.6 min on 16 vCPUs (Intel Xeon).", "Together these used 22 vCPU-hours."]}}